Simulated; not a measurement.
{"formula": "Sc2CoNi2", "space_group": "Immm", "property": "Bader charges", "method": {"name": "r²SCAN, with Bader's analysis of the density", "program": "our DFT code", "known_error": "In our tests on over 100 crystals, our DFT code's and VASP's mean charges of an element differed by 0.01 e in the median, and by about 0.3 e at most, in perchlorates, where our DFT code's match a calculation with all the electrons."}, "notes": ["A Bader charge is not an oxidation state: in a salt it's usually smaller, and in an alloy it also counts how the atoms share the space.", "Our own script averages the atoms' charges, and gives any maximum of the density on a bond between two like atoms of a non-metal or metalloid to those atoms.", "Electrons between the atoms, as in an electride, count as an atom's unless the density has a maximum there.", "The remaining notes are on the crystal's structure and ground state.", "r²SCAN puts the magnetic metals Cr, Fe and Co too low in energy beside many of their compounds, so one that has been made can seem unstable, most of all where that element is among its competing phases.", "r²SCAN can give a metal moments that are too large, or that the real one lacks, and can choose the wrong order."], "structure": {"cell": {"a": 4.002, "b": 4.891, "c": 7.793}, "sites": [["Sc", "4i", 0, 0, 0.3028], ["Co", "2b", 0, 0.5, 0.5], ["Ni", "4g", 0, 0.2562, 0]], "relaxed_in": "r²SCAN", "starting_structure": "a calculated one from the Alexandria database"}, "values": {"mean_charges_e": {"Sc": 1.51, "Co": -0.68, "Ni": -1.17}, "mean_basin_volumes_Å3": {"Sc": 11.4, "Co": 17.6, "Ni": 17.9}}, "ground_state": {"method": "r²SCAN", "program": "our DFT code", "energy_above_hull_meV_per_atom": 85, "magnetic_order": "antiferromagnetic"}, "repeats": [{"of": "Bader's analysis", "report": ["VASP has no result, since this run didn't finish."]}], "run_times": {"this_property": ["Our DFT code, r²SCAN single point with Bader charges (20 atoms, 320 k-points, spin-polarised): 3.0 min on 16 vCPUs (Intel Xeon)."]}}